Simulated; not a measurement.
{"formula": "W3MoS8", "space_group": "P-6m2", "property": "shifts of the vibrations at Γ with pressure", "method": {"name": "harmonic modes at Γ, from force constants by displacements in r²SCAN+rVV10, in cells with 2% less and more volume, with the shape and atoms relaxed", "program": "The DFT code, with our own scripts for the modes and their slopes", "known_error": "In our tests on 14 insulators without moments, half of 62 measured slopes, all under 10 cm⁻¹ per GPa, were met within 0.4, and nine in ten within 1.1."}, "notes": ["A Grüneisen parameter is −d ln ν/d ln V, and a slope is that times the frequency over the bulk modulus, both at zero pressure and 0 K.", "Under 50 cm⁻¹ neither a Grüneisen parameter nor a slope counts as a value, since a small error in the forces can change them much.", "In our tests, two codes' Grüneisen parameters differed by up to 0.15 for lines above 170 cm⁻¹, and mostly by up to 0.4 for those from 90 to 150, and none under 90 was compared. For a line near 90 cm⁻¹ that pressure softens fast, they were −5.9 and −4.4.", "Polar modes are taken at their transverse frequencies.", "The values leave out spin–orbit coupling."], "caution": "Some of these results are doubtful; see the notes after them.", "values": {"highest_mode_slope_cm-1_per_GPa": 2.6, "highest_mode_gruneisen_parameter": 0.23, "least_gruneisen_parameter_of_modes_from_50_cm-1": 0.19, "modes": [{"frequency_cm-1": 18, "symmetry": "E″", "allowed_in": "Raman", "gruneisen_parameter": null, "slope_cm-1_per_GPa": null, "kinetic_energy_and_motion": "W 74%, S 26%"}, {"frequency_cm-1": 19, "symmetry": "E′", "allowed_in": "Raman and infrared", "gruneisen_parameter": null, "slope_cm-1_per_GPa": null, "kinetic_energy_and_motion": "W 49%, S 30%, Mo 20%"}, {"frequency_cm-1": 27, "symmetry": "E′", "allowed_in": "Raman and infrared", "gruneisen_parameter": null, "slope_cm-1_per_GPa": null, "kinetic_energy_and_motion": "W 39%, S 32%, Mo 29%"}, {"frequency_cm-1": 31, "symmetry": "A1′", "allowed_in": "Raman", "gruneisen_parameter": null, "slope_cm-1_per_GPa": null, "kinetic_energy_and_motion": "W 75%, S 25%"}, {"frequency_cm-1": 34, "symmetry": "A2″", "allowed_in": "infrared", "gruneisen_parameter": null, "slope_cm-1_per_GPa": null, "kinetic_energy_and_motion": "W 50%, S 30%, Mo 20%"}, {"frequency_cm-1": 47, "symmetry": "A2″", "allowed_in": "infrared", "gruneisen_parameter": null, "slope_cm-1_per_GPa": null, "kinetic_energy_and_motion": "W 38%, S 32%, Mo 30%"}, {"frequency_cm-1": 286, "symmetry": "E″", "allowed_in": "Raman", "gruneisen_parameter": 0.25, "slope_cm-1_per_GPa": 1.8, "kinetic_energy_and_motion": "S 100%; stretches Mo–S"}, {"frequency_cm-1": 296, "symmetry": "E″", "allowed_in": "Raman", "gruneisen_parameter": 0.2, "slope_cm-1_per_GPa": 1.4, "kinetic_energy_and_motion": "S 100%; stretches W–S"}, {"frequency_cm-1": 297, "symmetry": "E′", "allowed_in": "Raman and infrared", "gruneisen_parameter": 0.23, "slope_cm-1_per_GPa": 1.7, "kinetic_energy_and_motion": "S 100%; stretches W–S"}, {"frequency_cm-1": 298, "symmetry": "E″", "allowed_in": "Raman", "gruneisen_parameter": 0.27, "slope_cm-1_per_GPa": 2.0, "kinetic_energy_and_motion": "S 100%; stretches W–S"}, {"frequency_cm-1": 356, "symmetry": "E′", "allowed_in": "Raman and infrared", "gruneisen_parameter": 0.2, "slope_cm-1_per_GPa": 1.7, "kinetic_energy_and_motion": "S 74%, W 26%; stretches W–S"}, {"frequency_cm-1": 356, "symmetry": "E″", "allowed_in": "Raman", "gruneisen_parameter": 0.2, "slope_cm-1_per_GPa": 1.7, "kinetic_energy_and_motion": "S 74%, W 26%; stretches W–S"}, {"frequency_cm-1": 356, "symmetry": "E′", "allowed_in": "Raman and infrared", "gruneisen_parameter": 0.2, "slope_cm-1_per_GPa": 1.8, "kinetic_energy_and_motion": "S 74%, W 26%; stretches W–S"}, {"frequency_cm-1": 384, "symmetry": "E′", "allowed_in": "Raman and infrared", "gruneisen_parameter": 0.21, "slope_cm-1_per_GPa": 1.9, "kinetic_energy_and_motion": "S 60%, Mo 40%; stretches Mo–S"}, {"frequency_cm-1": 412, "symmetry": "A1′", "allowed_in": "Raman", "gruneisen_parameter": 0.24, "slope_cm-1_per_GPa": 2.4, "kinetic_energy_and_motion": "S 100%; stretches Mo–S"}, {"frequency_cm-1": 422, "symmetry": "A1′", "allowed_in": "Raman", "gruneisen_parameter": 0.19, "slope_cm-1_per_GPa": 1.9, "kinetic_energy_and_motion": "S 100%; stretches W–S"}, {"frequency_cm-1": 423, "symmetry": "A2″", "allowed_in": "infrared", "gruneisen_parameter": 0.24, "slope_cm-1_per_GPa": 2.5, "kinetic_energy_and_motion": "S 100%; stretches W–S"}, {"frequency_cm-1": 426, "symmetry": "A1′", "allowed_in": "Raman", "gruneisen_parameter": 0.35, "slope_cm-1_per_GPa": 3.6, "kinetic_energy_and_motion": "S 100%; stretches W–S"}, {"frequency_cm-1": 438, "symmetry": "A2″", "allowed_in": "infrared", "gruneisen_parameter": 0.19, "slope_cm-1_per_GPa": 2.1, "kinetic_energy_and_motion": "S 74%, W 26%; stretches W–S"}, {"frequency_cm-1": 440, "symmetry": "A1′", "allowed_in": "Raman", "gruneisen_parameter": 0.27, "slope_cm-1_per_GPa": 2.9, "kinetic_energy_and_motion": "S 75%, W 25%; stretches W–S"}, {"frequency_cm-1": 442, "symmetry": "A2″", "allowed_in": "infrared", "gruneisen_parameter": 0.31, "slope_cm-1_per_GPa": 3.3, "kinetic_energy_and_motion": "S 75%, W 25%; stretches W–S"}, {"frequency_cm-1": 473, "symmetry": "A2″", "allowed_in": "infrared", "gruneisen_parameter": 0.23, "slope_cm-1_per_GPa": 2.6, "kinetic_energy_and_motion": "S 61%, Mo 39%; stretches Mo–S"}], "bulk_modulus_GPa": 41, "percent_change_of_axes_for_1_percent_of_volume": {"a": 0.1, "c": 0.8}}, "structure": {"cell": {"a": 3.171, "c": 24.954}, "sites": [["W", "1a", 0, 0, 0], ["W", "2h", "1/3", "2/3", 0.2503], ["Mo", "1b", 0, 0, 0.5], ["S", "2g", 0, 0, 0.1877], ["S", "2g", 0, 0, 0.3129], ["S", "2h", "1/3", "2/3", 0.0626], ["S", "2h", "1/3", "2/3", 0.4376]], "relaxed_in": "r²SCAN+rVV10", "starting_structure": "an ordered model of a disordered alloy, made by putting other elements into a structure from the Materials Project or the Crystallography Open Database and relaxing it with the learned potential PET-OMat"}, "ground_state": {"method": "r²SCAN+rVV10", "program": "dft", "energy_above_hull_meV_per_atom": 0, "magnetic_order": "none"}, "notes_on_the_results": {"notes": ["The lowest frequency is too near zero to tell whether the crystal would distort, since for such a vibration a real one under 20 cm⁻¹ can't be told from an imaginary one.", "In its harmonic spectrum, by frozen waves, a mode at Γ or on the zone's boundary is too soft, beside the calculation's noise, to be sure of its frequency or that it's real.", "The remaining notes are on the crystal's structure and ground state.", "At its size, the gap in r²SCAN+rVV10 is typically 20 to 40% too narrow, by our tests, and can be under half the real one."]}, "run_times": {"this_property": ["r²SCAN+rVV10 relaxation in a fixed cell, 5 runs (12 atoms, 288 k-points): from 11 s (2 steps) to 21 s (4 steps) on 16 vCPUs, summing to 70 s.", "r²SCAN+rVV10 finite-difference Γ-point phonons with their ground state, 3 runs (12 atoms, 162 k-points): 55 to 64 s each on 16 vCPUs (AMD EPYC), summing to 2.9 min.", "Together these used 65 vCPU-minutes."]}}